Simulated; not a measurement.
{"material": "amorphous Sb₂₇Ge₂₀Se₅₃", "nominal_atomic_percent": {"Ge": 20.0, "Sb": 27.0, "Se": 53.0}, "how_its_cells_were_made": "A learned potential (a NEP) cooled 6 melts of about 100 atoms (starting temperature 1200 K) at 0.7 K/ps, under 0.3 GPa, and another, PET-MAD, annealed them. VASP, in r²SCAN+rVV10 without spin, then relaxed each glass's atoms and volume at 0 K. The melts were cooled under a load, which was chosen to bring six trial glasses near their measured densities. So fast a quench leaves more disorder than a real glass has, and the composition may really crystallise or unmix.", "cell": "Number 6 of 6. One cell's values scatter about the glass's.", "atoms_in_the_cell": {"Ge": 20, "Sb": 28, "Se": 54}, "structure": {"method": "A learned potential's quench, last relaxed in r²SCAN+rVV10 by our DFT code.", "cubic_cell_side_angstrom": 14.581, "positions_angstrom": {"Ge": [[6.06, 3.23, 6.74], [8.87, 4.87, 7.72], [13.97, 6.39, 9.44], [13.96, 12.06, 11.68], [11.92, 7.77, 0.16], [0.22, 12.21, 8.0], [8.07, 1.89, 6.23], [4.27, 9.19, 4.83], [4.08, 9.19, 1.65], [0.39, 3.51, 3.99], [7.64, 4.52, 4.05], [2.68, 12.79, 10.57], [1.59, 13.81, 4.38], [2.45, 2.86, 12.53], [5.17, 14.12, 6.52], [1.08, 11.21, 4.28], [5.46, 10.47, 11.51], [8.7, 8.6, 8.01], [3.91, 0.38, 11.1], [9.22, 2.83, 14.22]], "Sb": [[11.04, 9.85, 13.24], [2.1, 4.58, 7.37], [12.54, 5.9, 6.19], [5.94, 3.5, 12.49], [8.48, 8.77, 12.08], [6.92, 14.32, 13.24], [4.71, 7.1, 12.99], [10.12, 4.76, 1.41], [9.14, 12.15, 9.13], [3.77, 9.32, 8.77], [0.79, 6.82, 12.94], [12.68, 2.13, 1.85], [7.79, 13.99, 2.14], [11.91, 10.38, 6.95], [1.98, 10.41, 14.35], [7.29, 10.95, 7.28], [7.9, 10.63, 3.85], [12.2, 0.49, 9.9], [0.43, 1.28, 10.26], [13.32, 13.64, 4.06], [12.56, 4.28, 8.62], [9.02, 9.12, 1.6], [0.62, 5.88, 5.19], [5.37, 0.1, 3.72], [3.37, 1.81, 2.45], [4.15, 12.33, 2.54], [12.96, 14.09, 7.31], [9.36, 0.52, 11.87]], "Se": [[2.22, 8.96, 12.2], [8.68, 2.35, 3.94], [3.43, 0.85, 13.42], [3.52, 7.01, 0.81], [0.01, 10.68, 9.84], [11.16, 7.83, 2.43], [10.76, 12.79, 6.79], [2.22, 2.16, 4.78], [4.59, 11.5, 5.07], [12.9, 2.36, 4.46], [13.07, 14.19, 1.52], [7.01, 5.72, 13.15], [11.78, 12.91, 11.3], [1.75, 6.14, 9.45], [5.18, 11.56, 8.74], [10.27, 6.13, 9.06], [13.31, 7.47, 11.46], [13.95, 10.98, 13.75], [7.94, 11.28, 11.53], [8.97, 3.13, 11.82], [3.34, 2.64, 10.32], [14.27, 7.54, 0.6], [7.63, 5.47, 1.89], [9.44, 12.86, 3.68], [6.84, 2.07, 0.03], [5.37, 4.31, 4.7], [6.64, 11.67, 1.59], [6.61, 4.76, 8.48], [5.7, 8.27, 10.17], [7.64, 14.23, 6.72], [0.87, 13.83, 12.11], [1.26, 10.55, 6.64], [3.66, 12.15, 13.74], [1.87, 14.33, 1.97], [8.89, 5.89, 5.52], [6.38, 9.13, 13.69], [0.19, 2.88, 7.74], [10.6, 0.89, 14.11], [10.28, 11.19, 0.71], [3.73, 4.36, 13.8], [4.68, 7.93, 6.77], [9.76, 2.65, 7.7], [0.12, 3.05, 12.44], [13.52, 7.89, 7.6], [4.46, 1.7, 7.44], [10.56, 9.91, 9.33], [1.82, 13.94, 8.45], [13.25, 10.99, 3.93], [5.86, 8.3, 3.34], [0.37, 3.44, 1.6], [9.95, 9.18, 5.8], [10.87, 5.81, 13.77], [6.29, 0.3, 10.8], [2.22, 8.95, 3.57]]}}, "density": {"method": "The volume that VASP's r²SCAN+rVV10 gave after the learned potential's quench.", "known_error": "It was about 4% under the measured density in 32 chalcogenide glasses and films.", "g_per_cm3": 4.89}, "thermal_conductivity": {"method": "Calculated by the harmonic theory of Allen and Feldman, in r²SCAN+rVV10 without spin, by our plane-wave PAW DFT code. That relaxed the cell's atoms again at its volume, to 0.003 eV/Å, and found its force constants by perturbation theory, at 300 eV and Γ. They were interpolated to 4×4×4 wavevectors, with the long-ranged forces of the Born charges. A mode's diffusivity sums its couplings to the others by the heat flux, and we gave that sum's delta function a Gaussian's standard deviation of 0.36 meV, which is four spacings of the lower half of the modes. The modes have Bose–Einstein statistics, and the structure is frozen at every temperature. Anharmonicity, the long free paths of sound waves, any electrons' heat and a film's interfaces are left out.", "known_error": "It usually reads low, and it failed its check on changes. For about 35 chalcogenide glasses and films at room temperature, it gave a median of about 0.75 of the measured value, and 0.6 to 1.15 for eight in ten. Most bulk selenides read about 0.7, as did Ge₂Sb₂Te₅, the best-measured film, while one laboratory's films and two Te-rich glasses mostly read high. It followed the changes among bulk Ge–Ga–Se glasses, but among like tellurides it did worse than assuming none. Other temperatures are unchecked, and many such glasses soften or crystallise below 600 K.", "at_300_k_w_per_m_k": 0.13, "along_x_y_and_z_at_300_k_w_per_m_k": [0.132, 0.134, 0.123], "by_temperature_w_per_m_k": {"100 K": 0.118, "150 K": 0.125, "200 K": 0.128, "250 K": 0.129, "300 K": 0.13, "400 K": 0.13, "500 K": 0.131, "600 K": 0.131}}, "dielectric_response": {"method": "Perturbation theory in r²SCAN+rVV10 by our DFT code, on one shifted k-point, with the ions' part from the harmonic modes at Γ. One soft mode can dominate that part in a cell.", "known_error": "These weren't checked against measurements, and defect levels in a quenched cell's gap can inflate them. In 99 chalcogenide cells the electronic constant was a median 6% above that of a method in VASP, and the static one 9%. In this cell, the program warned that the k-points may be too few for this response.", "electronic_dielectric_constant": 10.5, "static_dielectric_constant": 22.5, "mean_born_charges_e": {"Ge": 2.12, "Sb": 1.99, "Se": -1.81}}, "run_times": ["r²SCAN+rVV10 relaxation, perturbation theory with a field and Allen–Feldman sums in our DFT code (102 atoms): 1,104 s on 16 vCPUs (AMD EPYC)."]}